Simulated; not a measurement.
{"formula": "Ga2Se5", "space_group": "I4/m", "property": "band gap under pressure", "method": {"name": "r²SCAN+rVV10, from cells of slightly less and more volume with the shape and atoms relaxed, at 0 K", "program": "dft", "known_error": "In our tests of r²SCAN on nine mostly stiff crystals without moments, the gap's dE/d ln V was on average 1.0 eV from the measured one and its dE/dP 7 meV per GPa, though a soft crystal's error per GPa can be many times that."}, "notes": ["The remaining notes are on the crystal's structure and ground state.", "The gap in r²SCAN+rVV10 is typically 20 to 30% too narrow, by our tests."], "caution": "Some of these results are doubtful; see the notes after them.", "structure": {"cell": {"a": 7.283, "c": 6.425}, "sites": [["Ga", "4d", 0, 0.5, 0.25], ["Se", "2a", 0, 0, 0], ["Se", "8h", 0.1752, 0.3214, 0]], "relaxed_in": "r²SCAN+rVV10", "starting_structure": "a calculated one from the Alexandria database"}, "values": {"gap_slope_with_pressure_meV_per_GPa": -12.2, "gap_slope_with_log_volume_eV": 0.35, "least_direct_gap_slope_with_log_volume_eV": -0.18, "hydrostatic_bulk_modulus_GPa": 28.7}, "ground_state": {"method": "r²SCAN+rVV10", "program": "dft", "energy_above_hull_meV_per_atom": 39, "band_gap_eV": 1.87, "magnetic_order": "none"}, "notes_on_the_results": {"notes": ["With 2% less and more volume (steps of 0.02 in ln V), and the shape and atoms relaxed, the pressure changes by +0.61 and −0.54 GPa, which is a bulk modulus of 28.7 GPa. Each 1% of volume changes a by 0.42% and c by 0.15%.", "The r²SCAN+rVV10 gap changes by −6 meV when squeezed and by +8 meV when stretched, so dE/d ln V is 0.35 eV and dE/dP is −12.2 meV per GPa.", "The least direct gap changes by +5 meV when squeezed and by −3 meV when stretched, so its dE/d ln V is −0.18 eV and its dE/dP is 6.2 meV per GPa.", "A slope of under 1 eV in the volume is within the method's error, so even its sign is unsure.", "The remaining notes are on the crystal's structure and ground state.", "Another structure of this formula, one from OQMD in space group C2/m, lies 6 meV per atom below the crystal."]}, "run_times": {"this_property": ["r²SCAN+rVV10 relaxation in a fixed cell, 7 runs (7 atoms, 6×6×6 k-mesh): from 7 s (1 step) to 13 s (4 steps) on 16 vCPUs (AMD EPYC), summing to 67 s.", "r²SCAN+rVV10 single point with band energies, 3 runs (7 atoms, bands at 29 k-points): from 11 s to 12 s (both of those: 4×4×4 k-mesh) on 4 vCPUs (AMD EPYC), summing to 34 s.", "Together these used 20 vCPU-minutes."]}}